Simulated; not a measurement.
{"formula": "NiP4O11", "space_group": "P2_1/c", "property": "pair of antisites", "of": {"defect": "O and P on each other's sites", "ends_as": "another defect, in which an exchanged atom lies far from the site that it was given", "charge": 0}, "method": {"name": "r²SCAN+U (U = 2.4 eV on Ni) supercell, relaxed in a fixed cell", "program": "dft", "known_error": "It wasn't checked against measurement; in our tests larger cells changed it by up to 0.52 eV, and may change it by more where the two atoms aren't neighbours or leave their sites."}, "notes": ["Two nearby atoms of unlike elements, from among O and P, were exchanged in a ferromagnetic supercell of 128 atoms that repeats every 12.4 Å, and all atoms were relaxed in the fixed cell.", "Only the neutral defect was calculated, though in a crystal with a gap a charged one may cost less.", "An element's sites are numbered in the order in which the structure lists them.", "The remaining notes are on the crystal's structure and ground state.", "In our tests on oxides of divalent Mn or Ni, the gap in r²SCAN with a U was mostly too narrow, by up to 1.8 eV.", "r²SCAN+U can choose the wrong magnetic order, or give one to a crystal that really has none."], "caution": "Some of these results are doubtful; see the notes after them.", "structure": {"cell": {"a": 9.407, "b": 8.044, "c": 13.187, "beta": 123.54}, "sites": [["Ni", "4e", 0.2473, 0.0147, 0.2806], ["P", "4e", 0.1367, 0.1131, 0.8251], ["P", "4e", 0.3153, 0.6123, 0.2552], ["P", "4e", 0.3307, 0.6256, 0.0428], ["P", "4e", 0.3307, 0.5003, 0.5729], ["O", "4e", 0.0113, 0.5799, 0.6675], ["O", "4e", 0.1504, 0.242, 0.264], ["O", "4e", 0.1702, 0.5533, 0.2693], ["O", "4e", 0.2274, 0.5412, 0.9244], ["O", "4e", 0.2465, 0.071, 0.1281], ["O", "4e", 0.2515, 0.568, 0.1209], ["O", "4e", 0.2751, 0.6793, 0.5205], ["O", "4e", 0.3075, 0.1045, 0.9643], ["O", "4e", 0.3655, 0.7135, 0.7897], ["O", "4e", 0.4675, 0.0134, 0.8374], ["O", "4e", 0.4822, 0.118, 0.3797]], "relaxed_in": "r²SCAN+U (U = 2.4 eV on Ni)", "starting_structure": "a measured one from the Crystallography Open Database"}, "values": {"energy_to_exchange_two_nearby_atoms_eV": 7.5}, "ground_state": {"method": "r²SCAN+U", "program": "dft", "energy_above_hull_meV_per_atom": 0, "magnetic_order": "ferromagnetic", "kind_of_order_is_decided_in_this_method": false}, "notes_on_the_results": {"notes": ["The cheapest pair that stays exchanged is O2–P1 (1.46 Å), whose exchange takes 7.50 eV.", "The exchanged P ends 1.4 Å and the exchanged O ends 1.2 Å from the site that it was given, so the energy is that of what the swap turns into, and not of a plain pair of antisites. The distances that shorten by 0.4 Å or more, to under 3.6 Å, are 1 O–P from 2.51 to 1.67 Å, 1 O–P from 3.48 to 1.82 Å, 1 P–P from 3.39 to 2.87 Å, 1 P–P from 4.21 to 2.96 Å, 1 Ni–P from 4.09 to 3.36 Å, 2 O–P from 3.68 to 3.06 Å and 10 more, which may include new bonds. In all, 1 O and 1 P move by 1.2 to 1.4 Å.", "The crystal's gap in r²SCAN+U is 5.06 eV, and the swap leaves 5.0 electrons in it, about 0.6 eV above the valence band, and 3.0 electrons in it, about 1.3 eV above the valence band, and 1.0 empty states in it, about 3.9 eV above the valence band, and 2.0 empty states in it, about 4.7 eV above the valence band. Further empty levels lie down to about 0.2 eV under the conduction band, and further filled levels lie up to about 0.2 eV above the valence band.", "With a U, electrons can settle in several states. Those beside the swap weren't fully searched, and no start moved an electron between atoms, so a lower state may have been missed.", "A learned potential (PET-OMat) finds that O2–P1 (1.46 Å) goes back, so DFT started that pair from the undistorted crystal. Also relaxed: O7–P3 (1.63 Å), 1.00 eV higher; O6–P3 (1.64 Å), 1.09 eV higher; O10–P4 (1.59 Å), 3.60 eV higher; O5–P4 (5.09 Å), 4.57 eV higher; O11–P4 (3.42 Å), 4.89 eV higher; O9–P2 (4.27 Å), 5.61 eV higher; O4–P2 (4.45 Å), 6.17 eV higher; O1–P4 (3.09 Å), 6.92 eV higher; O5–P1 (3.55 Å), 7.42 eV higher; O4–P1 (3.61 Å), 8.11 eV higher; O2–P3 (4.21 Å), 8.13 eV higher; O9–P3 (3.68 Å), 9.01 eV higher. O9–P2 (1.47 Å), O4–P3 (1.47 Å), O7–P4 (1.56 Å), O3–P1 (1.64 Å), O11–P3 (1.47 Å), O1–P1 (1.47 Å), O8–P1 (1.64 Å), O3–P2 (1.55 Å), O6–P2 (1.57 Å), O10–P2 (1.59 Å), O5–P4 (1.46 Å), O2–P2 (3.39 Å), O4–P1 (3.23 Å), O1–P2 (3.46 Å), O9–P4 (3.32 Å) and O2–P1 (3.65 Å) don't count, since on relaxing one of the two atoms goes back to its own site. But the exchange of O9–P2 (1.47 Å) then leaves another defect, with an atom of P 0.9 Å from the nearest P site. That takes only about 4.8 eV, on the relaxation's k-points and with no further check, so the crystal may disorder more easily than its swap suggests. Further pairs were relaxed only with that potential, which puts O10–P1 (3.13 Å), O7–P1 (3.19 Å), O9–P3 (3.35 Å) and 65 more higher, though it can misrank them, but can't rule out O9–P3 (3.60 Å). The relaxation kept any symmetry that the pair has, which may be all that stops its atoms from going back.", "The remaining notes are on the crystal's structure and ground state.", "The magnetic order is undecided, since the lowest states are too close to rank with confidence."]}, "run_times": {"this_property": ["The learned potential PET-OMat, relaxations of a supercell with an antisite pair, 2 runs (128 atoms): 6.8 min (32 defect positions) and 14 min (66 defect positions) on 16 vCPUs.", "r²SCAN+U relaxation in a fixed cell, 32 runs (128 atoms, 4 k-points, spin-polarised): from 2.1 min (6 steps) to 16 min (40 steps) on 16 vCPUs, summing to 4.4 h.", "r²SCAN+U single point, 5 runs (spin-polarised): from 27 s (64 atoms, 8 k-points) to 4.1 min (128 atoms, 12 k-points) on 16 vCPUs (Intel Xeon), summing to 12 min.", "Together these used 80 vCPU-hours.", "Its runs, timed or not, include those on the perfect crystal."]}}